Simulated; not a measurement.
{"formula": "ZrPt", "space_group": "Pm-3m", "property": "plasma frequency and Fermi velocity", "method": {"name": "r²SCAN", "program": "The DFT code and BoltzTraP2 26.3.1", "known_error": "In our tests on 28 metals, its plasma frequencies missed the measured ones by 13% in the median and were mostly too high, most of all in the magnets Fe and FeSn, at 1.7 and 2.6 times the measured."}, "notes": ["BoltzTraP2 interpolated the bands from 204 irreducible k-points. The sums over the Fermi surface are at 300 K, without spin–orbit coupling. The plasma frequency is Drude's, unscreened. All electrons are taken to have one mean free path λ, which isn't calculated. Correlations that make electrons heavier are left out.", "The remaining notes are on the crystal's structure and ground state.", "A real form can lie above another if it is made at high pressure or temperature. DFT can also misrank two forms, as r²SCAN puts rutile above anatase, and hcp Co above bcc."], "values": {"plasma_frequency_eV": 6.93, "rms_fermi_velocity_1e5_m_per_s": 6.07, "resistivity_times_mean_free_path_1e-16_ohm_m2": 6.45}, "structure": {"cell": {"a": 3.342}, "sites": [["Zr", "1a", 0, 0, 0], ["Pt", "1b", 0.5, 0.5, 0.5]], "relaxed_in": "r²SCAN", "starting_structure": "a calculated one from the Materials Project"}, "ground_state": {"method": "r²SCAN", "program": "dft", "energy_above_hull_meV_per_atom": 231, "magnetic_order": "none"}, "notes_on_the_results": {"notes": ["On their own k-mesh, these sums have 0.93 states per eV and atom at the Fermi level.", "The remaining notes are on the crystal's structure and ground state.", "The crystal lies 231 meV per atom above another structure of this formula, one from the Materials Project in space group Cmcm."]}, "run_times": {"this_property": ["r²SCAN single point with band energies, 3 runs (2 atoms, 1,372 k-points): from 6 s (bands at 85 k-points) to 7 s (bands at 204 k-points) on 4 vCPUs (AMD EPYC), summing to 19 s.", "BoltzTraP2, band interpolation and Boltzmann transport, 2 runs (2 atoms): 8 s (3 bands, 204 irreducible k-points) and 9 s (2 bands, 85 irreducible k-points) on 4 vCPUs (Intel Xeon).", "Together these used 2.4 vCPU-minutes."]}}